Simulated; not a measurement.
{"material": "GaN with La on 16.7% of the cation sites, as a (0001) film at 0% biaxial strain", "series": ["GaN with 8 X on cation sites, in a cell of 48 formula units, as a film at 0% strain: the element X changes", "Wurtzites with 8 La on cation sites, in a cell of 48 formula units, as a film at 0% strain: the host changes", "GaN with n La on cation sites, in a cell of 48 formula units, as a film at 0% strain: the number n changes", "GaN with 8 La on cation sites, in a cell of 48 formula units, as a film: the strain changes"], "method": "Plane-wave PAW DFT in our DFT code, with static nuclei, in a neutral periodic cell of 48 formula units, Ga40La8N48. Structures were searched with the learned potential PET-MAD, which also proposed the steps, and relaxed on r²SCAN+rVV10's forces at the k-point (¼, ¼, ¼). Values in r²SCAN, PBEsol and LDA are each relaxed again in that functional, on its own lattice, and HSE06's are single points on the r²SCAN+rVV10 structures. Energies, gaps and charges are taken on four k-points that include Γ, after a search for lower electronic states, which also tries spin in the main method, and in the others if the gap is narrow. A gap is between the last filled and the first empty level there, a defect's included. The smooth cutoff is centred at 570 eV, or 510 eV in HSE06. The film is a bulk cell with no surfaces, whose plane is held at this strain from the same composition's stress-free wurtzite phase (positive is tensile). Its height is free. The cations are in one fixed quasi-random arrangement. Coordinations are Hoppe's effective ones, with their weighted bond lengths. The layered structure is the wurtzite's own cell, relaxed with each column's mean buckling held at zero, so it needn't be a minimum. Two cells' levels are lined up by the mean electrostatic potential at their N atoms. There is no vibrational, surface or interface energy.", "known_errors": ["The checks against measurements give mean differences, for r²SCAN+rVV10 unless another method is named. Our marks were set beforehand. A value's is in brackets, and changes between compositions or stresses have to be within 50% of their size, with 80% going the right way.", "The lattice constant a, against AlScN and GaScN films: 0.8% off on 13 values (mark 1%); the changes are 31% off; 9 of 9 go the right way. This met our marks.", "The ratio c/a, against AlScN, AlBN, GaScN and ZnMgO films: 0.9% off on 20 values (mark 1.5%); the changes are 33% off; 12 of 12 go the right way. This met our marks.", "The HSE06 gap, against AlScN, AlBN, AlYN and ZnMgO films: 12% off on 13 values (mark 10%); the changes are 39% off; 7 of 8 go the right way. This missed our marks.", "The dopant's share past which rock salt is lower than wurtzite, against where it first appears in films: 33% off on 4 values (mark 25%). This missed our marks. It's 49% against 35 to 40% in AlScN, 37% against 58% in ZnMgO, and 19% against 30% in AlCrN.", "Other dopants weren't checked, nor the effects of vacancies or strain.", "VASP's r²SCAN+rVV10 differs by 1% on 7 energies (of 339 meV per formula unit on average).", "In undoped crystals, on 33 energies (of 350 meV per formula unit on average), the differences from the RPA are 3% for r²SCAN+rVV10, 5% for r²SCAN, 9% for PBEsol, 6% for LDA and 4% for HSE06.", "A doped cell's stress-free phases are searched twice, the second time harder. So a lower form may remain.", "Another quasi-random arrangement of the dopants changed 36 energies between phases by 5% on average, and 27 meV per formula unit at most."], "energy_over_the_wurtzite_phase_meV_per_formula_unit": {"layered hexagonal (held flat)": {"r²SCAN+rVV10": 448.6, "r²SCAN": 434.2, "PBEsol": 423.2, "LDA": 446.5, "HSE06": 444.3, "methods_agree_on_the_sign": "yes"}}, "lowest_of_these": {"r²SCAN+rVV10": "wurtzite", "r²SCAN": "wurtzite", "PBEsol": "wurtzite", "LDA": "wurtzite", "HSE06": "wurtzite"}, "changes": {"from": "GaN with La on 16.7% of the cation sites, stress-free", "the layered hexagonal (held flat) phase's energy over the wurtzite phase's, in meV per formula unit": {"r²SCAN+rVV10": 45.7, "r²SCAN": 34.1, "PBEsol": 50.1, "LDA": 54.7, "HSE06": 44.7, "methods_agree_on_the_sign": "yes"}, "the wurtzite phase's gap, in eV": {"r²SCAN+rVV10": 0.0, "r²SCAN": -0.01, "PBEsol": 0.0, "LDA": 0.01, "HSE06": 0.0, "methods_agree_on_the_sign": "too close to tell"}, "the wurtzite phase's last filled and first empty levels, in eV": {"HSE06": [0.0, 0.0]}}, "phases": {"wurtzite": {"search": "PET-MAD relaxed 17 starts, of which 17 kept this phase, and r²SCAN+rVV10 refined 1.", "r²SCAN+rVV10": {"a_A": 3.313, "c_A": 5.331, "c_over_a": 1.609, "mean_u": 0.3801, "least_and_most_buckling_of_a_column_A": [0.17, 0.78], "volume_per_cation_site_A3": 25.33, "by_element": {"Ga": {"coordination": 3.9, "bond_A": 1.965, "bader_charge_e": 1.62}, "La": {"coordination": 4.0, "bond_A": 2.347, "bader_charge_e": 1.85}, "N": {"coordination": 3.5, "bond_A": 1.978, "bader_charge_e": -1.66}}, "mean_stress_in_the_plane_GPa": 0.0}, "r²SCAN": {"a_A": 3.322, "c_A": 5.344}, "PBEsol": {"a_A": 3.316, "c_A": 5.328}, "LDA": {"a_A": 3.285, "c_A": 5.282}, "gap_eV": {"r²SCAN+rVV10": 1.66, "r²SCAN": 1.66, "PBEsol": 1.24, "LDA": 1.38, "HSE06": 2.53}}, "layered hexagonal (held flat)": {"r²SCAN+rVV10": {"a_A": 3.313, "c_A": 5.484, "c_over_a": 1.655, "mean_u": 0.5, "least_and_most_buckling_of_a_column_A": [0.0, 0.0], "volume_per_cation_site_A3": 26.06, "by_element": {"Ga": {"coordination": 3.3, "bond_A": 1.895, "bader_charge_e": 1.62}, "La": {"coordination": 4.0, "bond_A": 2.351, "bader_charge_e": 1.87}, "N": {"coordination": 2.8, "bond_A": 1.898, "bader_charge_e": -1.66}}, "mean_stress_in_the_plane_GPa": -7.2}, "r²SCAN": {"a_A": 3.322, "c_A": 5.582}, "PBEsol": {"a_A": 3.316, "c_A": 5.451}, "LDA": {"a_A": 3.285, "c_A": 5.391}, "gap_eV": {"r²SCAN+rVV10": 1.35, "r²SCAN": 1.32, "PBEsol": 0.95, "LDA": 1.08, "HSE06": 2.18}, "last_filled_and_first_empty_levels'_shifts_from_the_wurtzite_phase_eV": {"HSE06": [0.18, -0.17]}}}, "r²SCAN+rVV10_structure_of_the_wurtzite_phase": {"cell_A": [[9.939, 0.0, 0.0], [0.0, 11.476, 0.0], [0.0, 0.0, 10.661]], "fractional_positions": {"Ga": "0.0026 0.0003 0.9979; 0.1597 0.2465 0.9954; 0.9945 0.1604 0.2437; 0.1617 0.4060 0.2416; 0.9910 0.9998 0.4987; 0.1498 0.2513 0.4940; 0.9950 0.1663 0.7474; 0.1626 0.4068 0.7534; 0.0109 0.5053 0.9944; 0.1577 0.7555 0.0039; 0.0049 0.6774 0.2477; 0.1558 0.9275 0.2454; 0.9935 0.5007 0.5094; 0.1499 0.7607 0.5029; 0.9945 0.6689 0.7498; 0.1519 0.9222 0.7559; 0.3262 0.9990 0.9999; 0.4970 0.2528 0.0067; 0.3263 0.1771 0.2420; 0.5106 0.3971 0.2457; 0.5081 0.2436 0.4890; 0.3256 0.1558 0.7524; 0.3281 0.4887 0.0165; 0.4950 0.7523 0.9976; 0.5028 0.9292 0.2538; 0.5120 0.7557 0.5164; 0.5001 0.9204 0.7521; 0.8311 0.2540 0.9881; 0.6715 0.1581 0.2561; 0.6771 0.9950 0.4997; 0.8329 0.2491 0.5083; 0.6677 0.1595 0.7379; 0.8439 0.4213 0.7532; 0.6650 0.5015 0.0013; 0.8476 0.7508 0.9944; 0.8438 0.9199 0.2562; 0.6785 0.5008 0.5161; 0.8357 0.7481 0.5103; 0.6791 0.6748 0.7557; 0.8431 0.9143 0.7451", "La": "0.3324 0.0088 0.4935; 0.5154 0.3908 0.7548; 0.3251 0.6717 0.2434; 0.3284 0.4853 0.4775; 0.3239 0.6737 0.7518; 0.6702 0.0054 0.9971; 0.8503 0.4098 0.2530; 0.6696 0.6800 0.2525", "N": "0.9967 0.0046 0.1831; 0.1533 0.2452 0.1796; 0.9908 0.1623 0.4340; 0.1193 0.4029 0.4207; 0.9965 0.0070 0.6842; 0.1607 0.2430 0.6850; 0.9956 0.1648 0.9326; 0.1660 0.4102 0.9396; 0.0365 0.5229 0.1738; 0.1452 0.7742 0.1815; 0.9953 0.6627 0.4370; 0.1370 0.9133 0.4260; 0.0076 0.5018 0.6949; 0.1306 0.7697 0.6828; 0.0061 0.6656 0.9326; 0.1636 0.9187 0.9418; 0.3293 0.0088 0.1964; 0.5060 0.2336 0.1884; 0.3266 0.2090 0.4207; 0.5408 0.4024 0.4350; 0.3232 0.9912 0.7110; 0.4919 0.2015 0.6643; 0.3312 0.1678 0.9405; 0.4942 0.4184 0.9674; 0.3368 0.4632 0.2031; 0.4959 0.7850 0.1713; 0.3313 0.6953 0.4799; 0.5270 0.9068 0.4352; 0.3195 0.4793 0.6920; 0.5275 0.7637 0.6958; 0.3259 0.6586 0.9840; 0.4742 0.9077 0.9309; 0.6744 0.9968 0.2147; 0.8278 0.2215 0.1698; 0.6749 0.1607 0.4411; 0.8342 0.4148 0.4718; 0.6745 0.9956 0.6940; 0.8312 0.2520 0.6923; 0.6582 0.2010 0.9160; 0.8399 0.4224 0.9444; 0.6525 0.4903 0.1793; 0.8593 0.7668 0.1760; 0.6698 0.6631 0.4702; 0.8359 0.9098 0.4430; 0.6921 0.5147 0.6990; 0.8381 0.7525 0.6925; 0.6697 0.6708 0.9465; 0.8602 0.9062 0.9257"}}, "run_times": ["one phase's search with PET-MAD, and its r²SCAN+rVV10 relaxations in our DFT code (96 atoms): 172 s on 4 vCPUs (AMD EPYC).", "one phase's search with PET-MAD, and its r²SCAN+rVV10 relaxations in our DFT code (96 atoms): 126 s on 8 vCPUs (AMD EPYC).", "one phase's r²SCAN+rVV10 relaxations in our DFT code as a clamped film, with starts and steps from PET-MAD (96 atoms): 151 s on 8 vCPUs (AMD EPYC).", "one route's r²SCAN+rVV10 relaxations and elastic bands in our DFT code, with starts and steps from PET-MAD (96 atoms): 850 s on 8 vCPUs (AMD EPYC).", "r²SCAN+rVV10 single points in our DFT code, with a search for lower electronic states and Bader charges (96 atoms): 464 s on 8 vCPUs (Intel Xeon).", "the phases, bands and saddle relaxed again in r²SCAN, in our DFT code, with steps from PET-MAD (96 atoms): 1,200 s on 8 vCPUs (Intel Xeon).", "r²SCAN single points in our DFT code, with a search for lower electronic states (96 atoms): 143 s on 8 vCPUs (Intel Xeon).", "the phases, bands and saddle relaxed again in PBEsol, in our DFT code, with steps from PET-MAD (96 atoms): 1,040 s on 8 vCPUs (Intel Xeon).", "PBEsol single points in our DFT code, with a search for lower electronic states (96 atoms): 79 s on 8 vCPUs (AMD EPYC).", "the phases, bands and saddle relaxed again in LDA, in our DFT code, with steps from PET-MAD (96 atoms): 1,128 s on 8 vCPUs (Intel Xeon).", "LDA single points in our DFT code, with a search for lower electronic states (96 atoms): 107 s on 8 vCPUs (Intel Xeon).", "HSE06 single points in our DFT code, with a search for lower electronic states (96 atoms): 2,829 s on 16 vCPUs (AMD EPYC)."]}